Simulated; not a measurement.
{"formula": "Mn3Al2B2", "space_group": "Cmmm", "property": "magnetic ground state among collinear orders", "method": {"name": "r²SCAN", "program": "dft", "known_error": "On metals of V to Ni other than oxides and halides in our tests, it told rightly whether a magnet has a net moment or is an antiferromagnet in 82 of 96, made strong magnets' net moments 14% too large on average, and gave moments to 13 of 22 that have no magnetic order. Its competing phases and elements may have used one too. Put on one zero, their energies agreed within 0.13 meV per atom in nine of ten, but about one magnetic run in fifty ended in another state."}, "notes": ["The moments are spins alone, and a site's is that within a sphere whose radius is about 0.4 of its atom's shortest bond.", "A label such as Mn1 counts that element's sites, in the structure's order.", "r²SCAN can give a metal moments that are too large, or that the real one lacks, and can choose the wrong order."], "caution": "Some of these results are doubtful; see the notes after them.", "values": {"magnetic_order": "antiferromagnetic", "kind_of_order_is_decided_in_this_method": true, "net_moment_μB_per_formula_unit": 0.0, "site_moments_μB": {"Mn1": [2.97, -2.97], "Mn2": [2.75, -2.75]}, "list_of_orders": [{"order": "spins opposed in none of the Mn2–Mn2 pairs at 2.79 Å, all of the Mn1–Mn1 pairs at 2.92 Å and all of the Mn1–Mn2 pairs at 3.14 Å", "energy_meV_per_magnetic_atom": -67}, {"order": "the ground state's order (spins opposed in none of the Mn2–Mn2 pairs at 2.79 Å, all of the Mn1–Mn1 pairs at 2.92 Å and none of the Mn1–Mn2 pairs at 3.14 Å)", "energy_meV_per_magnetic_atom": -50}, {"order": "spins opposed in all of the Mn2–Mn2 pairs at 2.79 Å, all of the Mn1–Mn1 pairs at 2.92 Å and all of the Mn1–Mn2 pairs at 3.14 Å", "energy_meV_per_magnetic_atom": -16.1}, {"order": "parallel spins", "energy_meV_per_magnetic_atom": 0}]}, "structure": {"cell": {"a": 2.958, "b": 16.935, "c": 3.052}, "sites": [["Mn", "2a", 0, 0, 0], ["Mn", "4i", 0, 0.1805, 0], ["Al", "4j", 0, 0.413, 0.5], ["B", "4j", 0, 0.2774, 0.5]], "relaxed_in": "r²SCAN", "starting_structure": "a calculated one from the Alexandria database"}, "ground_state": {"method": "r²SCAN", "program": "dft", "energy_above_hull_meV_per_atom": 33}, "notes_on_the_results": {"notes": ["By their coarse meshes of k-points, the list's energies can be several meV off.", "Spins are parallel out to 2.96 Å, and opposed in all of the Mn1–Mn1 pairs at 3.05 Å and in all of the Mn2–Mn2 pairs at 3.05 Å. The spins form alternating (001) layers, 3.1 Å apart.", "This is the lowest state found from 31 collinear starts. The list's distances and energies, per Mn, are from rougher runs with fewer k-points, on one structure from earlier in the search, far from the final one. With the two compared states relaxed and with the full k-points, this state lies 45 meV per Mn below parallel spins. The order that is lowest in the list ends 3.5 meV per Mn above this one. The list leaves out further states, from +26 up."]}}